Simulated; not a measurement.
{"formula": "La3CuGe3", "space_group": "Imm2", "property": "Bader charges", "method": {"name": "r²SCAN, with Bader's analysis of the density", "program": "our DFT code", "known_error": "In our tests on over 100 crystals, our DFT code's and VASP's mean charges of an element differed by 0.01 e in the median, and by about 0.3 e at most, in perchlorates, where our DFT code's match a calculation with all the electrons."}, "notes": ["Sites are numbered by element in the order of the structure's list, and are given only where an element's atoms differ by 0.05 e or more.", "A Bader charge is not an oxidation state: in a salt it's usually smaller, and in an alloy it also counts how the atoms share the space.", "Our own script averages the atoms' charges, and gives any maximum of the density on a bond between two like atoms of a non-metal or metalloid to those atoms.", "Electrons between the atoms, as in an electride, count as an atom's unless the density has a maximum there.", "The remaining notes are on the crystal's structure and ground state.", "r²SCAN can give a metal moments that are too large, or that the real one lacks, and can choose the wrong order."], "structure": {"cell": {"a": 4.191, "b": 4.456, "c": 18.772}, "sites": [["La", "2a", 0, 0, 0], ["La", "2a", 0, 0, 0.367], ["La", "2b", 0, 0.5, 0.6842], ["Cu", "2b", 0, 0.5, 0.2519], ["Ge", "2a", 0, 0, 0.542], ["Ge", "2a", 0, 0, 0.8194], ["Ge", "2b", 0, 0.5, 0.1258]], "relaxed_in": "r²SCAN", "starting_structure": "a calculated one from the Alexandria database"}, "values": {"mean_charges_e": {"La": 1.34, "Cu": -0.55, "Ge": -1.16}, "charges_of_unlike_sites_e": {"La1": 1.25, "La2": 1.29, "La3": 1.49, "Ge1": -1.19, "Ge2": -1.4, "Ge3": -0.88}, "mean_basin_volumes_Å3": {"La": 25.1, "Cu": 18.4, "Ge": 27.2}}, "ground_state": {"method": "r²SCAN", "program": "our DFT code", "energy_above_hull_meV_per_atom": 48, "magnetic_order": "antiferromagnetic"}, "run_times": {"this_property": ["Our DFT code, r²SCAN single point with Bader charges (14 atoms, 256 k-points, spin-polarised): 2.3 min on 16 vCPUs (Intel Xeon)."]}}